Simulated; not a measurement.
{"formula": "Ca2Ge", "space_group": "Fm-3m", "property": "point defect", "of": {"defect": "Na on Ca's site"}, "method": {"name": "HSE06 supercell at one k-point, with the atoms held where r²SCAN left them after a search in PBEsol, and corrected for its size", "program": "VASP 6.6.1, with our DFT code for the band gap and the permittivities, and pydefect 0.10.1 for the correction", "known_error": "Only two deep acceptors' levels were checked, which were 0.06 and 0.13 eV deeper than measured; it binds localised holes less deeply than our study in r²SCAN, by up to 2 eV in the widest gaps."}, "notes": ["Charges from +1 to −1 were calculated, in a supercell of 48 atoms whose images lie 12.4 Å apart. There, at one mean-value k-point, away from Γ, VASP relaxed eight defect structures with PBEsol, and then, with r²SCAN, the best at each charge that the defect held. A relaxation stops, often at its first step in the second functional, once it is predicted to gain under 4 meV more in the first or 8 meV in the second, and that gain is counted. One that runs out of steps may have up to 50 meV left. The size correction (after Kumagai and Oba) uses a static permittivity of 15.9.", "Only the nearest neighbours are listed, so longer bonds may be left out."], "caution": "Some of these results are doubtful; see the notes after them.", "values": {"host_band_gap_eV": 1.03, "stable_charges": [0, -1], "further_charges_may_be_stable": true, "transition_levels": [{"charges": "0/-1", "above_valence_band_eV": null, "below_conduction_band_eV": null}]}, "structure": {"cell": {"a": 7.172}, "sites": [["Ca", "8c", 0.25, 0.25, 0.25], ["Ge", "4a", 0, 0, 0]], "relaxed_in": "r²SCAN", "starting_structure": "a calculated one from the Materials Project"}, "ground_state": {"method": "r²SCAN", "program": "our DFT code", "energy_above_hull_meV_per_atom": 0, "magnetic_order": "none"}, "notes_on_the_results": {"notes": ["VASP then ran HSE06 on three of the defect's structures and on the perfect cell, with the atoms held. Those are the states that were stable in r²SCAN or might become so, and the hybrid hasn't tested any other charge. The valence-band top is the perfect cell's highest level, moved by r²SCAN's step from its k-point to the true top, and the gap of 1.0 eV is HSE06's by our DFT code.", "A carrier is widely spread in the hybrid. In so small a cell its exchange with itself and the size correction then make its level too deep, so that isn't settled. In our tests such acceptors came out 0.15 to 0.35 eV deeper than measured.", "As the Fermi level rises through the gap, the defect's charge goes from 0 to −1. (0/−1) isn't settled, and came out 0.32 eV above the valence-band top and 0.71 eV below the conduction-band bottom. No positive state was found to be stable in the gap (but no starting structure put a second hole into the first one's distortion).", "Counting from the valence-band top, the study from r²SCAN's energies, in the same gap, has (0/−1) at 0.37 eV. That study's energy at a charge of 0 isn't plain r²SCAN's, whose self-interaction tends to spread a carrier. The trapped hole's energy is taken from its orbital, as calculated in the same structure without that carrier.", "At a charge of −1, it has 4 Ge at 3.20 Å and 6 Ca at 3.48 Å, where Ca had 4 Ge at 3.11 Å and 6 Ca at 3.59 Å. At a charge of 0, with one unpaired electron and 58% of the atoms' spin on two Ge, it has 4 Ge at 3.17 to 3.21 Å and 6 Ca at 3.43 to 3.58 Å, where Ca had 4 Ge at 3.11 Å and 6 Ca at 3.59 Å.", "At a charge of 0 a carrier has a wide orbital, which in so small a cell gains up to 0.09 eV too much by exchange with itself, so it may be bound that much less. With self-interaction taken out, the study in r²SCAN traps a hole 0.37 eV from the valence-band top, at a charge of 0. Methods can differ by half an eV or more on such a carrier, even on one structure.", "The remaining notes are on the crystal's structure and ground state.", "At its size, the gap in r²SCAN is typically 20 to 40% too narrow, by our tests, and can be under half the real one."]}, "run_times": {"this_property": ["Our DFT code, r²SCAN single point (3 atoms, 5×5×5 k-mesh): 4 s on 4 vCPUs (Intel Xeon).", "Our DFT code, HSE06 single point with band energies (3 atoms, 6×6×6 k-mesh, bands at 2 k-points): 12 s on 16 vCPUs (Intel Xeon).", "Our DFT code, r²SCAN single point with band energies (3 atoms, 6×6×6 k-mesh, bands at 4 k-points): 5 s on 4 vCPUs (Intel Xeon).", "Our DFT code, r²SCAN DFPT Γ-point phonons, permittivity and Born charges with their ground state (3 atoms, 6×6×6 k-mesh, further k-points of its own for the field's response): 25 s on 4 vCPUs (Intel Xeon).", "pydefect, finite-size charge corrections, 11 runs: 1 to 3 s each on 4 vCPUs, summing to 22 s.", "Its runs, timed or not, include those on the perfect crystal, and the semilocal search for the defect's structures."]}}